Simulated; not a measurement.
{"formula": "BiCuS2", "space_group": "Pnma", "property": "point defect", "of": {"defect": "Bi on Cu's site"}, "method": {"name": "r²SCAN+rVV10 supercell at one k-point, searched from several starting structures in PBEsol, corrected for its size, and set against HSE06's band edges", "program": "VASP 6.6.1, with our DFT code for the band edges and the permittivity, and pydefect 0.10.1 for the correction", "known_error": "This sort of defect wasn't checked systematically, but donors' levels deeper than 0.1 eV were 0.4 eV from measured ones on average, and anion vacancies' 0.6 eV; formation energies were 0.5 eV off for Schottky and Frenkel pairs, nearly all in halides, and a like calculation of neutral oxygen vacancies was 0.8 eV off."}, "notes": ["Charges from +4 to 0 were calculated, in a supercell of 64 atoms whose images lie 9.9 Å apart. There, at one mean-value k-point, away from Γ, VASP relaxed 17 defect structures with PBEsol, and then, with r²SCAN+rVV10, the best at each charge that the defect held. A relaxation stops, often at its first step in the second functional, once it is predicted to gain under 4 meV more in the first or 8 meV in the second, and that gain is counted. One that runs out of steps may have up to 50 meV left. The size correction (after Kumagai and Oba) uses a static permittivity of 17 to 38 by axis.", "The remaining notes are on the crystal's structure and ground state.", "r²SCAN+rVV10 puts Cu's and Ag's filled d levels too high, so such a compound's gap is typically 0.6 to 1.1 eV too narrow, and can close.", "With spin–orbit coupling a gap in r²SCAN+rVV10 is usually too narrow, so it needn't be nearer the real one than the gap without."], "caution": "Some of these results are doubtful; see the notes after them.", "structure": {"cell": {"a": 6.18, "b": 3.891, "c": 14.362}, "sites": [["Bi", "4c", 0.2323, 0.25, 0.0623], ["Cu", "4c", 0.2443, 0.25, 0.8285], ["S", "4c", 0.1389, 0.25, 0.4011], ["S", "4c", 0.377, 0.25, 0.6804]], "relaxed_in": "r²SCAN+rVV10", "starting_structure": "a measured one from the Crystallography Open Database"}, "values": {"host_band_gap_eV": 1.3, "stable_charges": [2, 1, 0], "further_charges_may_be_stable": true, "transition_levels": [{"charges": "+2/+1", "above_valence_band_eV": 0.92, "below_conduction_band_eV": 0.37}, {"charges": "+1/0", "above_valence_band_eV": 1.0, "below_conduction_band_eV": 0.29}], "formation_energy_with_fermi_level_at_valence_band_top_eV": {"+2": 0.29, "+1": 1.22, "0": 2.22}, "formation_energy_with_fermi_level_in_mid_gap_eV": 1.59, "growth_for_these_energies": {"favours_the_defect": "most", "chemical_potentials_from_elements_at_0_K_eV": {"Bi": -0.09, "Cu": 0.0}, "in_equilibrium_with": ["elemental Cu", "solid Bi₂S₃ from the Materials Project"]}, "opposite_growth": {"chemical_potentials_from_elements_at_0_K_eV": {"Bi": -0.25, "Cu": -0.05}, "in_equilibrium_with": ["solid Bi₂S₃ from the Materials Project", "solid Cu₃S₂ (structure by analogy)"], "adds_to_formation_energy_eV": 0.11}, "unpaired_electrons": {"+2": 0, "+1": 1, "0": 0}}, "ground_state": {"method": "r²SCAN+rVV10", "program": "our DFT code", "energy_above_hull_meV_per_atom": 0, "magnetic_order": "none"}, "notes_on_the_results": {"notes": ["Aligned by the mean electrostatic potential, HSE06's valence-band top lies 0.55 eV below r²SCAN+rVV10's, and its conduction-band bottom 0.03 eV above r²SCAN+rVV10's, whose gap is 0.72 eV with the supercell's settings. These values leave out spin–orbit coupling, which narrows the ground state's gap by 0.17 eV. Unless it is said below, a deep level stays put while those edges move, so its depth changes by that edge's shift.", "At a charge of +1 and 0 the electron has a wide orbital made of the band's own states, so that electron's energy is counted from the conduction-band bottom, and moves with it from r²SCAN to HSE06.", "At a charge of +2, it has 4 S at 2.62 to 2.69 Å, where Cu had 4 S at 2.27 to 2.32 Å, and lies 0.4 Å off the site. At a charge of +1, with one unpaired electron and 50% of the atoms' spin on eight Bi, it has 4 S at 2.63 to 2.66 Å, where Cu had 4 S at 2.27 to 2.32 Å, and lies 0.4 Å off the site. At a charge of 0, it has 4 S at 2.62 to 2.69 Å, where Cu had 4 S at 2.27 to 2.32 Å, and lies 0.4 Å off the site.", "The following capture's numbers are only for information, and aren't settled, since a carrier has a wide orbital, which so small a cell confines. At a charge of +1 the defect can capture a hole from the valence-band top, which frees 0.92 eV. The atoms then move, by 1.8 amu^½ Å in mass-weighted distance, and give 0.12 eV to phonons, so the emission peaks at 0.81 eV. Of that relaxation, 0.04 eV is the correction for the cell's size, mostly for the ions' polarisation beyond it. The motion and its forces are only those within the cell. By the forces that set off that motion, the phonons' mean energy is 26 meV, and so the Huang–Rhys factor is 4.4. That makes the band 0.13 eV wide at half its height in the cold, and 0.19 eV at 300 K. The two states' parabolas cross 1.4 eV up, which is the classical barrier to capture without light. Any error in HSE06's gap passes into these energies.", "No run was made at a negative charge, since the search stops where PBEsol shows no level of the defect's own for more electrons, so such a state isn't ruled out.", "The supercell's shape and volume were held, and the strain around this Bi reaches its images, so the formation energies may be too high or too low.", "The charge +1 is stable by only 0.04 eV, which is within this method's error, so it may not be stable at all. Only the nearest neighbours are listed, so longer bonds may be left out."]}, "run_times": {"this_property": ["Our DFT code, r²SCAN single point, 2 runs (16 atoms): 7 s (24 k-points) and 14 s (112 k-points) on 4 vCPUs (AMD EPYC).", "Our DFT code, r²SCAN single point with band energies, 2 runs (16 atoms, 80 k-points): 9 s (bands at 52 k-points) and 12 s (bands at 103 k-points) on 16 vCPUs (AMD EPYC).", "Our DFT code, r²SCAN single point with band energies, 2 runs (16 atoms): 16 s (80 k-points, bands at 22 k-points) and 18 s (64 k-points, bands at 4 k-points) on 4 vCPUs (AMD EPYC).", "Our DFT code, HSE06 single point with band energies (16 atoms, 64 k-points, bands at 5 k-points): 2.5 min on 32 vCPUs (AMD EPYC).", "Our DFT code, r²SCAN DFPT Γ-point phonons, permittivity and Born charges with their ground state (16 atoms, 80 k-points, 288-point k-mesh for the density and further k-points of its own for the field's response): 4.0 min on 16 vCPUs (AMD EPYC).", "pydefect, finite-size charge corrections, 19 runs: 2 to 4 s each on 4 vCPUs, summing to 57 s.", "Its runs, timed or not, include those on the perfect crystal, and any on an element, but not those behind its hull of competing phases."]}}